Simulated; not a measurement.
{"material": "amorphous Mg₀.₆Al₀.₄O₁.₂ on GaN", "family": "amorphous insulators on GaN and silicon carbide", "design": {"channel": "GaN", "host": "Mg", "guest": "Al", "share": 0.4, "nitrogen": 0}, "what": "one periodic stack of amorphous Mg₀.₆Al₀.₄O₁.₂ and GaN(0001), with two interfaces", "formula": "Al24Ga120Mg36H18N120O81", "method": "Quenched from the melt with the learned potential PET-MAD, and partly relaxed in r²SCAN with the channel's inner planes held. The barriers use this stack's line-up, HSE06 edges for the channel, and dielectric-dependent PBE0 edges for the vibrating glass. The channel is two mirrored halves, whose backs are capped with hydrogen and face each other across a gap.", "check_against_measurements": {"summary": "Barriers for holes were compared with 18 photoemission values from three groups, mostly of simple oxides on GaN. A change of insulator within one group's values was 0.63 eV off, against 1.03 eV for predicting no change, but among the metal oxides alone it was hardly better than predicting no change. Barriers for electrons failed the same check (1.6 eV off, no better than no change), and oxynitrides, the interface's own dipole and the other properties are unchecked.", "properties": {"barrier for holes": {"bar": "missed, with an error in a change of 0.63 eV, where 0.5 was allowed and predicting no change gives 1.03", "least_change_taken_as_resolved": "0.65 eV"}}, "failed": {"barrier for electrons": "an error in a change of 1.63 eV, against a bar of 0.50 and 1.60 for predicting no change"}}, "known_limit": "Against 12 measured cases on GaN and SiC, ten of this method's conduction edges were within about 0.8 eV, as often high as low. MgO's was about 3 eV too low, and that of an oxide of Al and Ti 1.5 eV too high. So a change in the barrier for electrons between insulators was no better than predicting none.", "caveats": ["By our own rule, a cell is partly crystallised if its cations' strongest Bragg peak is over half a perfect crystal's. Glassy ones have 0.15 to 0.4 of it, and some lie between.", "The hybrid's gaps of these glasses can miss those of real films by about 2 eV either way. Silica's is 9.9 eV against a measured 8.9 (Afanas'ev and Stesmans, 2000), and MgO's barriers on GaN are 2.3 eV for holes and 0.1 for electrons, against a measured 1.2 and 2.8 (Supardan and colleagues, 2019)."], "why_null": "On GaN, this method put the conduction edge about 3 eV too low for MgO, and 1.5 eV too high for an oxide of Al and Ti, so it gives no barrier for electrons for insulators like those.", "against_photoemission": "This very pair wasn't compared. In the check's MgO on GaN, the insulator's conduction edge over the channel's valence edge is 2.91 eV below one group's measured value, and the barrier for holes is 1.12 eV above one group's measured value. This design may miss by another amount.", "quench_ps": 13.8, "partly_crystallised": false, "strongest_bragg_peak_of_the_cations": 0.281, "barriers_ev": {"electrons": null, "holes": 2.044}, "r2scan_gap_at_one_k_point_ev": 2.196, "largest_force_left_ev_angstrom": 0.038, "structure_from_learned_potential": {"lattice_angstrom": [[9.567, 5.524, 0.0], [-9.567, 5.524, 0.0], [0.0, 0.0, 46.048]], "sites_fractional": [["Ga", 0.9934, 0.4963, 0.6069], ["Ga", 0.1614, 0.8278, 0.611], ["Ga", 0.9962, 0.9933, 0.6088], ["Ga", 0.1656, 0.3327, 0.6084], ["Ga", 0.3215, 0.6603, 0.6115], ["Ga", 0.3271, 0.1674, 0.6112], ["Ga", 0.4965, 0.503, 0.611], ["Ga", 0.6603, 0.8346, 0.6094], ["Ga", 0.4975, 0.0005, 0.6098], ["Ga", 0.6638, 0.3333, 0.6094], ["Ga", 0.8274, 0.666, 0.6072], ["Ga", 0.8348, 0.1685, 0.6069], ["N", 0.1624, 0.6643, 0.5949], ["N", 0.3296, 0.0001, 0.5976], ["N", 0.1623, 0.1642, 0.5954], ["N", 0.3286, 0.5004, 0.5957], ["N", 0.4901, 0.8294, 0.5968], ["N", 0.494, 0.3334, 0.5965], ["N", 0.6609, 0.6695, 0.595], ["N", 0.8303, 0.997, 0.5954], ["N", 0.6639, 0.1648, 0.5951], ["N", 0.8279, 0.4986, 0.5943], ["N", 0.9985, 0.8301, 0.5947], ["N", 0.0003, 0.3324, 0.5941], ["Ga", 0.167, 0.667, 0.553], ["Ga", 0.3325, 0.0001, 0.5539], ["Ga", 0.1666, 0.1664, 0.553], ["Ga", 0.3332, 0.5007, 0.5533], ["Ga", 0.4982, 0.8323, 0.5536], ["Ga", 0.4989, 0.3336, 0.5537], ["Ga", 0.6654, 0.6668, 0.5529], ["Ga", 0.833, 0.9989, 0.5528], ["Ga", 0.6659, 0.1666, 0.5528], ["Ga", 0.8324, 0.4997, 0.5524], ["Ga", 0.0004, 0.8329, 0.5527], ["Ga", 0.0006, 0.3334, 0.5521], ["N", 0.0, 0.5, 0.539], ["N", 0.1667, 0.8333, 0.539], ["N", 0.0, 0.0, 0.539], ["N", 0.1667, 0.3333, 0.539], ["N", 0.3333, 0.6667, 0.539], ["N", 0.3333, 0.1667, 0.539], ["N", 0.5, 0.5, 0.539], ["N", 0.6667, 0.8333, 0.539], ["N", 0.5, 0.0, 0.539], ["N", 0.6667, 0.3333, 0.539], ["N", 0.8333, 0.6667, 0.539], ["N", 0.8333, 0.1667, 0.539], ["Ga", 0.0, 0.5, 0.4965], ["Ga", 0.1667, 0.8333, 0.4965], ["Ga", 0.0, 0.0, 0.4965], ["Ga", 0.1667, 0.3333, 0.4965], ["Ga", 0.3333, 0.6667, 0.4965], ["Ga", 0.3333, 0.1667, 0.4965], ["Ga", 0.5, 0.5, 0.4965], ["Ga", 0.6667, 0.8333, 0.4965], ["Ga", 0.5, 0.0, 0.4965], ["Ga", 0.6667, 0.3333, 0.4965], ["Ga", 0.8333, 0.6667, 0.4965], ["Ga", 0.8333, 0.1667, 0.4965], ["N", 0.1667, 0.6667, 0.4826], ["N", 0.3333, 1.0, 0.4826], ["N", 0.1667, 0.1667, 0.4826], ["N", 0.3333, 0.5, 0.4826], ["N", 0.5, 0.8333, 0.4826], ["N", 0.5, 0.3333, 0.4826], ["N", 0.6667, 0.6667, 0.4826], ["N", 0.8333, 1.0, 0.4826], ["N", 0.6667, 0.1667, 0.4826], ["N", 0.8333, 0.5, 0.4826], ["N", 0.0, 0.8333, 0.4826], ["N", 1.0, 0.3333, 0.4826], ["Ga", 0.1667, 0.6667, 0.4401], ["Ga", 0.3333, 1.0, 0.4401], ["Ga", 0.1667, 0.1667, 0.4401], ["Ga", 0.3333, 0.5, 0.4401], ["Ga", 0.5, 0.8333, 0.4401], ["Ga", 0.5, 0.3333, 0.4401], ["Ga", 0.6667, 0.6667, 0.4401], ["Ga", 0.8333, 1.0, 0.4401], ["Ga", 0.6667, 0.1667, 0.4401], ["Ga", 0.8333, 0.5, 0.4401], ["Ga", 0.0, 0.8333, 0.4401], ["Ga", 1.0, 0.3333, 0.4401], ["N", 0.0, 0.5, 0.4262], ["N", 0.1667, 0.8333, 0.4262], ["N", 0.0, 0.0, 0.4262], ["N", 0.1667, 0.3333, 0.4262], ["N", 0.3333, 0.6667, 0.4262], ["N", 0.3333, 0.1667, 0.4262], ["N", 0.5, 0.5, 0.4262], ["N", 0.6667, 0.8333, 0.4262], ["N", 0.5, 0.0, 0.4262], ["N", 0.6667, 0.3333, 0.4262], ["N", 0.8333, 0.6667, 0.4262], ["N", 0.8333, 0.1667, 0.4262], ["Ga", 0.0, 0.5, 0.3837], ["Ga", 0.1667, 0.8333, 0.3837], ["Ga", 0.0, 0.0, 0.3837], ["Ga", 0.1667, 0.3333, 0.3837], ["Ga", 0.3333, 0.6667, 0.3837], ["Ga", 0.3333, 0.1667, 0.3837], ["Ga", 0.5, 0.5, 0.3837], ["Ga", 0.6667, 0.8333, 0.3837], ["Ga", 0.5, 0.0, 0.3837], ["Ga", 0.6667, 0.3333, 0.3837], ["Ga", 0.8333, 0.6667, 0.3837], ["Ga", 0.8333, 0.1667, 0.3837], ["N", 0.1667, 0.6667, 0.3698], ["N", 0.3333, 1.0, 0.3698], ["N", 0.1667, 0.1667, 0.3698], ["N", 0.3333, 0.5, 0.3698], ["N", 0.5, 0.8333, 0.3698], ["N", 0.5, 0.3333, 0.3698], ["N", 0.6667, 0.6667, 0.3698], ["N", 0.8333, 1.0, 0.3698], ["N", 0.6667, 0.1667, 0.3698], ["N", 0.8333, 0.5, 0.3698], ["N", 0.0, 0.8333, 0.3698], ["N", 1.0, 0.3333, 0.3698], ["H", 0.3333, 1.0, 0.3477], ["H", 0.1667, 0.1667, 0.3477], ["H", 0.3333, 0.5, 0.3477], ["H", 0.5, 0.8333, 0.3477], ["H", 0.6667, 0.6667, 0.3477], ["H", 0.6667, 0.1667, 0.3477], ["H", 0.8333, 0.5, 0.3477], ["H", 0.0, 0.8333, 0.3477], ["H", 1.0, 0.3333, 0.3477], ["Ga", 0.0034, 0.5001, 0.9992], ["Ga", 0.168, 0.8329, 0.9998], ["Ga", 0.0049, 0.0032, 0.0019], ["Ga", 0.1748, 0.3388, 0.9993], ["Ga", 0.3472, 0.674, 0.0007], ["Ga", 0.3356, 0.1685, 0.9999], ["Ga", 0.5107, 0.5056, 0.9993], ["Ga", 0.6741, 0.8386, 0.0024], ["Ga", 0.5079, 0.0018, 0.0012], ["Ga", 0.6685, 0.3326, 0.0012], ["Ga", 0.8393, 0.6692, 0.0006], ["Ga", 0.8364, 0.1713, 0.0012], ["N", 0.1728, 0.6677, 0.0128], ["N", 0.3365, 0.9998, 0.013], ["N", 0.171, 0.1704, 0.0143], ["N", 0.3429, 0.5048, 0.0135], ["N", 0.508, 0.8378, 0.0157], ["N", 0.5026, 0.3357, 0.0138], ["N", 0.6742, 0.6705, 0.0145], ["N", 0.8396, 0.0056, 0.0149], ["N", 0.6696, 0.1691, 0.0155], ["N", 0.8373, 0.5014, 0.0136], ["N", 0.0045, 0.835, 0.0145], ["N", 0.0063, 0.337, 0.0138], ["Ga", 0.1674, 0.6666, 0.0559], ["Ga", 0.3337, 0.0, 0.056], ["Ga", 0.1675, 0.1677, 0.0565], ["Ga", 0.3347, 0.5004, 0.0561], ["Ga", 0.5007, 0.8338, 0.0573], ["Ga", 0.5001, 0.3337, 0.0563], ["Ga", 0.6673, 0.6666, 0.0567], ["Ga", 0.8342, 0.001, 0.057], ["Ga", 0.667, 0.1669, 0.0571], ["Ga", 0.8341, 0.5001, 0.0563], ["Ga", 0.0006, 0.8334, 0.0568], ["Ga", 0.0012, 0.3341, 0.0562], ["N", 0.0, 0.5, 0.0703], ["N", 0.1667, 0.8333, 0.0703], ["N", 0.0, 0.0, 0.0703], ["N", 0.1667, 0.3333, 0.0703], ["N", 0.3333, 0.6667, 0.0703], ["N", 0.3333, 0.1667, 0.0703], ["N", 0.5, 0.5, 0.0703], ["N", 0.6667, 0.8333, 0.0703], ["N", 0.5, 0.0, 0.0703], ["N", 0.6667, 0.3333, 0.0703], ["N", 0.8333, 0.6667, 0.0703], ["N", 0.8333, 0.1667, 0.0703], ["Ga", 0.0, 0.5, 0.1128], ["Ga", 0.1667, 0.8333, 0.1128], ["Ga", 0.0, 0.0, 0.1128], ["Ga", 0.1667, 0.3333, 0.1128], ["Ga", 0.3333, 0.6667, 0.1128], ["Ga", 0.3333, 0.1667, 0.1128], ["Ga", 0.5, 0.5, 0.1128], ["Ga", 0.6667, 0.8333, 0.1128], ["Ga", 0.5, 0.0, 0.1128], ["Ga", 0.6667, 0.3333, 0.1128], ["Ga", 0.8333, 0.6667, 0.1128], ["Ga", 0.8333, 0.1667, 0.1128], ["N", 0.1667, 0.6667, 0.1267], ["N", 0.3333, 1.0, 0.1267], ["N", 0.1667, 0.1667, 0.1267], ["N", 0.3333, 0.5, 0.1267], ["N", 0.5, 0.8333, 0.1267], ["N", 0.5, 0.3333, 0.1267], ["N", 0.6667, 0.6667, 0.1267], ["N", 0.8333, 1.0, 0.1267], ["N", 0.6667, 0.1667, 0.1267], ["N", 0.8333, 0.5, 0.1267], ["N", 0.0, 0.8333, 0.1267], ["N", 1.0, 0.3333, 0.1267], ["Ga", 0.1667, 0.6667, 0.1692], ["Ga", 0.3333, 1.0, 0.1692], ["Ga", 0.1667, 0.1667, 0.1692], ["Ga", 0.3333, 0.5, 0.1692], ["Ga", 0.5, 0.8333, 0.1692], ["Ga", 0.5, 0.3333, 0.1692], ["Ga", 0.6667, 0.6667, 0.1692], ["Ga", 0.8333, 1.0, 0.1692], ["Ga", 0.6667, 0.1667, 0.1692], ["Ga", 0.8333, 0.5, 0.1692], ["Ga", 0.0, 0.8333, 0.1692], ["Ga", 1.0, 0.3333, 0.1692], ["N", 0.0, 0.5, 0.1831], ["N", 0.1667, 0.8333, 0.1831], ["N", 0.0, 0.0, 0.1831], ["N", 0.1667, 0.3333, 0.1831], ["N", 0.3333, 0.6667, 0.1831], ["N", 0.3333, 0.1667, 0.1831], ["N", 0.5, 0.5, 0.1831], ["N", 0.6667, 0.8333, 0.1831], ["N", 0.5, 0.0, 0.1831], ["N", 0.6667, 0.3333, 0.1831], ["N", 0.8333, 0.6667, 0.1831], ["N", 0.8333, 0.1667, 0.1831], ["Ga", 0.0, 0.5, 0.2256], ["Ga", 0.1667, 0.8333, 0.2256], ["Ga", 0.0, 0.0, 0.2256], ["Ga", 0.1667, 0.3333, 0.2256], ["Ga", 0.3333, 0.6667, 0.2256], ["Ga", 0.3333, 0.1667, 0.2256], ["Ga", 0.5, 0.5, 0.2256], ["Ga", 0.6667, 0.8333, 0.2256], ["Ga", 0.5, 0.0, 0.2256], ["Ga", 0.6667, 0.3333, 0.2256], ["Ga", 0.8333, 0.6667, 0.2256], ["Ga", 0.8333, 0.1667, 0.2256], ["N", 0.1667, 0.6667, 0.2395], ["N", 0.3333, 1.0, 0.2395], ["N", 0.1667, 0.1667, 0.2395], ["N", 0.3333, 0.5, 0.2395], ["N", 0.5, 0.8333, 0.2395], ["N", 0.5, 0.3333, 0.2395], ["N", 0.6667, 0.6667, 0.2395], ["N", 0.8333, 1.0, 0.2395], ["N", 0.6667, 0.1667, 0.2395], ["N", 0.8333, 0.5, 0.2395], ["N", 0.0, 0.8333, 0.2395], ["N", 1.0, 0.3333, 0.2395], ["H", 0.3333, 1.0, 0.2617], ["H", 0.1667, 0.1667, 0.2617], ["H", 0.3333, 0.5, 0.2617], ["H", 0.5, 0.8333, 0.2617], ["H", 0.6667, 0.6667, 0.2617], ["H", 0.6667, 0.1667, 0.2617], ["H", 0.8333, 0.5, 0.2617], ["H", 0.0, 0.8333, 0.2617], ["H", 1.0, 0.3333, 0.2617], ["Al", 0.6871, 0.696, 0.9427], ["O", 0.6631, 0.3021, 0.8001], ["O", 0.6407, 0.1457, 0.8698], ["O", 0.1507, 0.9754, 0.9166], ["O", 0.1404, 0.7903, 0.6501], ["Mg", 0.4612, 0.3759, 0.8277], ["O", 0.7949, 0.4513, 0.7429], ["O", 0.273, 0.3771, 0.7158], ["O", 0.3768, 0.3645, 0.9108], ["O", 0.2874, 0.6495, 0.6534], ["Mg", 0.4511, 0.1676, 0.7706], ["Al", 0.7206, 0.6832, 0.8246], ["Al", 0.1636, 0.8557, 0.7725], ["O", 0.5787, 0.5413, 0.8054], ["O", 0.0353, 0.766, 0.747], ["O", 0.168, 0.3194, 0.6497], ["O", 0.8062, 0.7948, 0.7001], ["O", 0.0041, 0.1786, 0.9169], ["Mg", 0.3202, 0.695, 0.8886], ["O", 0.2138, 0.5827, 0.854], ["Mg", 0.6471, 0.9355, 0.8351], ["O", 0.6991, 0.6756, 0.8627], ["O", 0.0439, 0.8127, 0.8654], ["O", 0.8837, 0.4301, 0.8596], ["Mg", 0.6176, 0.6288, 0.7223], ["O", 0.6506, 0.8622, 0.6511], ["O", 0.4463, 0.5457, 0.7542], ["Mg", 0.4935, 0.3167, 0.9384], ["O", 0.8439, 0.1681, 0.6472], ["O", 0.6463, 0.4939, 0.6988], ["Al", 0.6787, 0.1578, 0.7896], ["Mg", 0.7869, 0.5054, 0.6681], ["O", 0.6917, 0.8145, 0.8086], ["Mg", 0.4925, 0.1818, 0.6659], ["Mg", 0.165, 0.1711, 0.9386], ["O", 0.5509, 0.6978, 0.9182], ["Mg", 0.0881, 0.1724, 0.7355], ["O", 0.1017, 0.9379, 0.7978], ["O", 0.5175, 0.1533, 0.9199], ["Mg", 0.5476, 0.4854, 0.8825], ["O", 0.0027, 0.9957, 0.9615], ["Al", 0.0042, 0.8569, 0.9411], ["O", 0.7308, 0.4939, 0.9041], ["O", 0.0335, 0.2843, 0.8624], ["O", 0.3764, 0.7024, 0.9608], ["Mg", 0.1972, 0.5818, 0.7888], ["Al", 0.5304, 0.8503, 0.939], ["Mg", 0.8251, 0.4774, 0.9405], ["Al", 0.7237, 0.3397, 0.8833], ["O", 0.3364, 0.97, 0.7655], ["O", 0.6782, 0.9921, 0.916], ["O", 0.9857, 0.476, 0.6465], ["Al", 0.1449, 0.1529, 0.6632], ["O", 0.2436, 0.2077, 0.7628], ["Al", 0.1744, 0.4566, 0.7283], ["O", 0.5527, 0.02, 0.8131], ["O", 0.0715, 0.3303, 0.7555], ["Al", 0.3814, 0.6141, 0.8411], ["O", 0.6601, 0.3304, 0.6486], ["Mg", 0.8375, 0.1544, 0.8896], ["Mg", 0.0323, 0.3553, 0.9357], ["O", 0.8105, 0.6695, 0.6466], ["Al", 0.3711, 0.3693, 0.7459], ["O", 0.3293, 0.1639, 0.96], ["Mg", 0.4953, 0.1436, 0.838], ["Mg", 0.3284, 0.9988, 0.94], ["O", 0.7124, 0.0486, 0.6994], ["Mg", 0.9741, 0.59, 0.7279], ["Mg", 0.2243, 0.3197, 0.8807], ["O", 0.715, 0.692, 0.7601], ["O", 0.842, 0.8072, 0.9171], ["O", 0.8235, 0.1726, 0.9616], ["O", 0.5453, 0.8183, 0.7617], ["Al", 0.5742, 0.0544, 0.7196], ["O", 0.5299, 0.0008, 0.9612], ["Mg", 0.4513, 0.8058, 0.6729], ["Al", 0.1937, 0.1206, 0.7975], ["Mg", 0.4138, 0.8691, 0.7875], ["O", 0.0455, 0.1424, 0.6943], ["O", 0.913, 0.9995, 0.7458], ["Mg", 0.6647, 0.6925, 0.6668], ["Mg", 0.0028, 0.3244, 0.6672], ["O", 0.25, 0.6224, 0.7457], ["Al", 0.6906, 0.0377, 0.6615], ["O", 0.493, 0.5426, 0.649], ["O", 0.0213, 0.9884, 0.6484], ["Mg", 0.7033, 0.5076, 0.7742], ["O", 0.0418, 0.4188, 0.8094], ["Al", 0.1742, 0.9798, 0.8778], ["O", 0.3926, 0.6506, 0.804], ["Al", 0.0025, 0.1201, 0.8481], ["Mg", 0.3344, 0.4956, 0.674], ["Mg", 0.8602, 0.6929, 0.8841], ["O", 0.597, 0.3585, 0.8562], ["O", 0.5456, 0.5244, 0.959], ["O", 0.1028, 0.4827, 0.6966], ["O", 0.1449, 0.1149, 0.8644], ["Mg", 0.3631, 0.5149, 0.9364], ["O", 0.8231, 0.1344, 0.7919], ["Mg", 0.9768, 0.8028, 0.6686], ["Al", 0.4267, 0.7358, 0.7316], ["O", 0.3962, 0.8663, 0.9131], ["Al", 0.0005, 0.2643, 0.7903], ["O", 0.0693, 0.1697, 0.8108], ["O", 0.1499, 0.8222, 0.9584], ["O", 0.8244, 0.0077, 0.8592], ["O", 0.6826, 0.841, 0.962], ["Al", 0.4895, 0.0318, 0.8918], ["O", 0.5185, 0.3471, 0.7499], ["O", 0.5217, 0.0131, 0.6516], ["O", 0.847, 0.6339, 0.8159], ["O", 0.6655, 0.3196, 0.961], ["O", 0.609, 0.1158, 0.7553], ["Al", 0.5482, 0.6674, 0.782], ["O", 0.3855, 0.4626, 0.854], ["O", 0.1834, 0.7453, 0.7985], ["Mg", 0.7702, 0.4402, 0.8289], ["O", 0.3675, 0.1892, 0.8113], ["O", 0.0043, 0.5055, 0.9584], ["O", 0.4381, 0.8812, 0.7119], ["Al", 0.0431, 0.4373, 0.8481], ["Al", 0.64, 0.3651, 0.7219], ["O", 0.2083, 0.5393, 0.9159], ["O", 0.312, 0.1677, 0.6529], ["O", 0.1904, 0.3494, 0.9598], ["Al", 0.1073, 0.6244, 0.6668], ["Mg", 0.6774, 0.8232, 0.8861], ["O", 0.5611, 0.1972, 0.7052], ["O", 0.9734, 0.634, 0.6884], ["Mg", 0.8551, 0.9908, 0.704], ["Mg", 0.8513, 0.0245, 0.9411], ["O", 0.4967, 0.7733, 0.8607], ["Mg", 0.7595, 0.9405, 0.7729], ["Mg", 0.1904, 0.6627, 0.945], ["O", 0.8454, 0.6799, 0.9595], ["O", 0.3512, 0.0205, 0.8695], ["Mg", 0.0485, 0.7721, 0.8242], ["Al", 0.6734, 0.1696, 0.9417], ["O", 0.8052, 0.2977, 0.9142], ["Mg", 0.8926, 0.8128, 0.7402], ["O", 0.4796, 0.6708, 0.7008]]}, "structure_after_r2scan": {"lattice_angstrom": [[9.567, 5.524, 0.0], [-9.567, 5.524, 0.0], [0.0, 0.0, 46.048]], "sites_fractional": [["Ga", 0.9933, 0.495, 0.6069], ["Ga", 0.16, 0.8259, 0.611], ["Ga", 0.9957, 0.9919, 0.6087], ["Ga", 0.165, 0.3314, 0.608], ["Ga", 0.3214, 0.66, 0.6111], ["Ga", 0.3263, 0.1661, 0.611], ["Ga", 0.4953, 0.5022, 0.611], ["Ga", 0.6598, 0.8334, 0.6095], ["Ga", 0.497, 0.9997, 0.6096], ["Ga", 0.6634, 0.3325, 0.6092], ["Ga", 0.827, 0.6646, 0.6073], ["Ga", 0.8342, 0.1675, 0.6068], ["N", 0.1618, 0.6632, 0.5948], ["N", 0.3287, 0.9986, 0.5975], ["N", 0.1618, 0.1629, 0.5952], ["N", 0.328, 0.4996, 0.5955], ["N", 0.4904, 0.8291, 0.5966], ["N", 0.4933, 0.3327, 0.5964], ["N", 0.6606, 0.6684, 0.595], ["N", 0.8299, 0.996, 0.5954], ["N", 0.6636, 0.1642, 0.5949], ["N", 0.8279, 0.4977, 0.5943], ["N", 0.9978, 0.8288, 0.5946], ["N", 0.9996, 0.331, 0.594], ["Ga", 0.1669, 0.6669, 0.553], ["Ga", 0.3324, 0.9999, 0.554], ["Ga", 0.1666, 0.1663, 0.553], ["Ga", 0.3332, 0.5007, 0.5533], ["Ga", 0.4982, 0.8323, 0.5536], ["Ga", 0.4988, 0.3336, 0.5538], ["Ga", 0.6654, 0.6668, 0.553], ["Ga", 0.833, 0.9989, 0.5529], ["Ga", 0.666, 0.1666, 0.5528], ["Ga", 0.8325, 0.4997, 0.5525], ["Ga", 0.0003, 0.8327, 0.5528], ["Ga", 0.0006, 0.3333, 0.5521], ["N", 0.0, 0.5, 0.539], ["N", 0.1667, 0.8333, 0.539], ["N", 0.0, 0.0, 0.539], ["N", 0.1667, 0.3333, 0.539], ["N", 0.3333, 0.6667, 0.539], ["N", 0.3333, 0.1667, 0.539], ["N", 0.5, 0.5, 0.539], ["N", 0.6667, 0.8333, 0.539], ["N", 0.5, 0.0, 0.539], ["N", 0.6667, 0.3333, 0.539], ["N", 0.8333, 0.6667, 0.539], ["N", 0.8333, 0.1667, 0.539], ["Ga", 0.0, 0.5, 0.4965], ["Ga", 0.1667, 0.8333, 0.4965], ["Ga", 0.0, 0.0, 0.4965], ["Ga", 0.1667, 0.3333, 0.4965], ["Ga", 0.3333, 0.6667, 0.4965], ["Ga", 0.3333, 0.1667, 0.4965], ["Ga", 0.5, 0.5, 0.4965], ["Ga", 0.6667, 0.8333, 0.4965], ["Ga", 0.5, 0.0, 0.4965], ["Ga", 0.6667, 0.3333, 0.4965], ["Ga", 0.8333, 0.6667, 0.4965], ["Ga", 0.8333, 0.1667, 0.4965], ["N", 0.1667, 0.6667, 0.4826], ["N", 0.3333, 1.0, 0.4826], ["N", 0.1667, 0.1667, 0.4826], ["N", 0.3333, 0.5, 0.4826], ["N", 0.5, 0.8333, 0.4826], ["N", 0.5, 0.3333, 0.4826], ["N", 0.6667, 0.6667, 0.4826], ["N", 0.8333, 1.0, 0.4826], ["N", 0.6667, 0.1667, 0.4826], ["N", 0.8333, 0.5, 0.4826], ["N", 0.0, 0.8333, 0.4826], ["N", 1.0, 0.3333, 0.4826], ["Ga", 0.1667, 0.6667, 0.4401], ["Ga", 0.3333, 1.0, 0.4401], ["Ga", 0.1667, 0.1667, 0.4401], ["Ga", 0.3333, 0.5, 0.4401], ["Ga", 0.5, 0.8333, 0.4401], ["Ga", 0.5, 0.3333, 0.4401], ["Ga", 0.6667, 0.6667, 0.4401], ["Ga", 0.8333, 1.0, 0.4401], ["Ga", 0.6667, 0.1667, 0.4401], ["Ga", 0.8333, 0.5, 0.4401], ["Ga", 0.0, 0.8333, 0.4401], ["Ga", 1.0, 0.3333, 0.4401], ["N", 0.0, 0.5, 0.4262], ["N", 0.1667, 0.8333, 0.4262], ["N", 0.0, 0.0, 0.4262], ["N", 0.1667, 0.3333, 0.4262], ["N", 0.3333, 0.6667, 0.4262], ["N", 0.3333, 0.1667, 0.4262], ["N", 0.5, 0.5, 0.4262], ["N", 0.6667, 0.8333, 0.4262], ["N", 0.5, 0.0, 0.4262], ["N", 0.6667, 0.3333, 0.4262], ["N", 0.8333, 0.6667, 0.4262], ["N", 0.8333, 0.1667, 0.4262], ["Ga", 0.0, 0.5, 0.3837], ["Ga", 0.1667, 0.8333, 0.3837], ["Ga", 0.0, 0.0, 0.3837], ["Ga", 0.1667, 0.3333, 0.3837], ["Ga", 0.3333, 0.6667, 0.3837], ["Ga", 0.3333, 0.1667, 0.3837], ["Ga", 0.5, 0.5, 0.3837], ["Ga", 0.6667, 0.8333, 0.3837], ["Ga", 0.5, 0.0, 0.3837], ["Ga", 0.6667, 0.3333, 0.3837], ["Ga", 0.8333, 0.6667, 0.3837], ["Ga", 0.8333, 0.1667, 0.3837], ["N", 0.1667, 0.6667, 0.3698], ["N", 0.3333, 1.0, 0.3698], ["N", 0.1667, 0.1667, 0.3698], ["N", 0.3333, 0.5, 0.3698], ["N", 0.5, 0.8333, 0.3698], ["N", 0.5, 0.3333, 0.3698], ["N", 0.6667, 0.6667, 0.3698], ["N", 0.8333, 1.0, 0.3698], ["N", 0.6667, 0.1667, 0.3698], ["N", 0.8333, 0.5, 0.3698], ["N", 0.0, 0.8333, 0.3698], ["N", 1.0, 0.3333, 0.3698], ["H", 0.3333, 1.0, 0.3477], ["H", 0.1667, 0.1667, 0.3477], ["H", 0.3333, 0.5, 0.3477], ["H", 0.5, 0.8333, 0.3477], ["H", 0.6667, 0.6667, 0.3477], ["H", 0.6667, 0.1667, 0.3477], ["H", 0.8333, 0.5, 0.3477], ["H", 0.0, 0.8333, 0.3477], ["H", 1.0, 0.3333, 0.3477], ["Ga", 0.0025, 0.4996, 0.9989], ["Ga", 0.167, 0.8324, 0.9995], ["Ga", 0.0041, 0.0028, 0.0017], ["Ga", 0.1743, 0.3384, 0.9991], ["Ga", 0.3468, 0.6739, 0.0004], ["Ga", 0.3346, 0.1679, 0.9996], ["Ga", 0.5102, 0.5052, 0.9991], ["Ga", 0.6734, 0.838, 0.0021], ["Ga", 0.5076, 0.0014, 0.0009], ["Ga", 0.6676, 0.3322, 0.001], ["Ga", 0.8387, 0.6692, 0.0004], ["Ga", 0.8354, 0.1709, 0.0008], ["N", 0.1722, 0.6674, 0.0126], ["N", 0.3362, 0.9994, 0.0128], ["N", 0.1703, 0.17, 0.0141], ["N", 0.3426, 0.5047, 0.0133], ["N", 0.5078, 0.8376, 0.0155], ["N", 0.5019, 0.3352, 0.0136], ["N", 0.6736, 0.6703, 0.0144], ["N", 0.8389, 0.0053, 0.0146], ["N", 0.6691, 0.1689, 0.0153], ["N", 0.8367, 0.5013, 0.0134], ["N", 0.0041, 0.8349, 0.0144], ["N", 0.0056, 0.3366, 0.0136], ["Ga", 0.1673, 0.6666, 0.0557], ["Ga", 0.3336, 0.9999, 0.0558], ["Ga", 0.1674, 0.1677, 0.0563], ["Ga", 0.3347, 0.5004, 0.0559], ["Ga", 0.5007, 0.8339, 0.0571], ["Ga", 0.5, 0.3337, 0.0561], ["Ga", 0.6672, 0.6666, 0.0566], ["Ga", 0.8341, 0.0011, 0.0567], ["Ga", 0.6669, 0.1668, 0.0569], ["Ga", 0.834, 0.5002, 0.0561], ["Ga", 0.0005, 0.8334, 0.0566], ["Ga", 0.0011, 0.334, 0.056], ["N", 0.0, 0.5, 0.0703], ["N", 0.1667, 0.8333, 0.0703], ["N", 0.0, 0.0, 0.0703], ["N", 0.1667, 0.3333, 0.0703], ["N", 0.3333, 0.6667, 0.0703], ["N", 0.3333, 0.1667, 0.0703], ["N", 0.5, 0.5, 0.0703], ["N", 0.6667, 0.8333, 0.0703], ["N", 0.5, 0.0, 0.0703], ["N", 0.6667, 0.3333, 0.0703], ["N", 0.8333, 0.6667, 0.0703], ["N", 0.8333, 0.1667, 0.0703], ["Ga", 0.0, 0.5, 0.1128], ["Ga", 0.1667, 0.8333, 0.1128], ["Ga", 0.0, 0.0, 0.1128], ["Ga", 0.1667, 0.3333, 0.1128], ["Ga", 0.3333, 0.6667, 0.1128], ["Ga", 0.3333, 0.1667, 0.1128], ["Ga", 0.5, 0.5, 0.1128], ["Ga", 0.6667, 0.8333, 0.1128], ["Ga", 0.5, 0.0, 0.1128], ["Ga", 0.6667, 0.3333, 0.1128], ["Ga", 0.8333, 0.6667, 0.1128], ["Ga", 0.8333, 0.1667, 0.1128], ["N", 0.1667, 0.6667, 0.1267], ["N", 0.3333, 1.0, 0.1267], ["N", 0.1667, 0.1667, 0.1267], ["N", 0.3333, 0.5, 0.1267], ["N", 0.5, 0.8333, 0.1267], ["N", 0.5, 0.3333, 0.1267], ["N", 0.6667, 0.6667, 0.1267], ["N", 0.8333, 1.0, 0.1267], ["N", 0.6667, 0.1667, 0.1267], ["N", 0.8333, 0.5, 0.1267], ["N", 0.0, 0.8333, 0.1267], ["N", 1.0, 0.3333, 0.1267], ["Ga", 0.1667, 0.6667, 0.1692], ["Ga", 0.3333, 1.0, 0.1692], ["Ga", 0.1667, 0.1667, 0.1692], ["Ga", 0.3333, 0.5, 0.1692], ["Ga", 0.5, 0.8333, 0.1692], ["Ga", 0.5, 0.3333, 0.1692], ["Ga", 0.6667, 0.6667, 0.1692], ["Ga", 0.8333, 1.0, 0.1692], ["Ga", 0.6667, 0.1667, 0.1692], ["Ga", 0.8333, 0.5, 0.1692], ["Ga", 0.0, 0.8333, 0.1692], ["Ga", 1.0, 0.3333, 0.1692], ["N", 0.0, 0.5, 0.1831], ["N", 0.1667, 0.8333, 0.1831], ["N", 0.0, 0.0, 0.1831], ["N", 0.1667, 0.3333, 0.1831], ["N", 0.3333, 0.6667, 0.1831], ["N", 0.3333, 0.1667, 0.1831], ["N", 0.5, 0.5, 0.1831], ["N", 0.6667, 0.8333, 0.1831], ["N", 0.5, 0.0, 0.1831], ["N", 0.6667, 0.3333, 0.1831], ["N", 0.8333, 0.6667, 0.1831], ["N", 0.8333, 0.1667, 0.1831], ["Ga", 0.0, 0.5, 0.2256], ["Ga", 0.1667, 0.8333, 0.2256], ["Ga", 0.0, 0.0, 0.2256], ["Ga", 0.1667, 0.3333, 0.2256], ["Ga", 0.3333, 0.6667, 0.2256], ["Ga", 0.3333, 0.1667, 0.2256], ["Ga", 0.5, 0.5, 0.2256], ["Ga", 0.6667, 0.8333, 0.2256], ["Ga", 0.5, 0.0, 0.2256], ["Ga", 0.6667, 0.3333, 0.2256], ["Ga", 0.8333, 0.6667, 0.2256], ["Ga", 0.8333, 0.1667, 0.2256], ["N", 0.1667, 0.6667, 0.2395], ["N", 0.3333, 1.0, 0.2395], ["N", 0.1667, 0.1667, 0.2395], ["N", 0.3333, 0.5, 0.2395], ["N", 0.5, 0.8333, 0.2395], ["N", 0.5, 0.3333, 0.2395], ["N", 0.6667, 0.6667, 0.2395], ["N", 0.8333, 1.0, 0.2395], ["N", 0.6667, 0.1667, 0.2395], ["N", 0.8333, 0.5, 0.2395], ["N", 0.0, 0.8333, 0.2395], ["N", 1.0, 0.3333, 0.2395], ["H", 0.3333, 1.0, 0.2617], ["H", 0.1667, 0.1667, 0.2617], ["H", 0.3333, 0.5, 0.2617], ["H", 0.5, 0.8333, 0.2617], ["H", 0.6667, 0.6667, 0.2617], ["H", 0.6667, 0.1667, 0.2617], ["H", 0.8333, 0.5, 0.2617], ["H", 0.0, 0.8333, 0.2617], ["H", 1.0, 0.3333, 0.2617], ["Al", 0.6852, 0.6946, 0.9424], ["O", 0.6591, 0.2986, 0.8001], ["O", 0.6368, 0.1446, 0.87], ["O", 0.1477, 0.9737, 0.9165], ["O", 0.135, 0.784, 0.6498], ["Mg", 0.4589, 0.3746, 0.8276], ["O", 0.7922, 0.4534, 0.7429], ["O", 0.2713, 0.3702, 0.7158], ["O", 0.3741, 0.3623, 0.9106], ["O", 0.2875, 0.6504, 0.6525], ["Mg", 0.451, 0.166, 0.7713], ["Al", 0.7173, 0.6821, 0.8244], ["Al", 0.1606, 0.8559, 0.7727], ["O", 0.5761, 0.5399, 0.8053], ["O", 0.0333, 0.7698, 0.7467], ["O", 0.1666, 0.3161, 0.649], ["O", 0.8066, 0.7933, 0.6993], ["O", 0.0018, 0.1772, 0.9167], ["Mg", 0.3153, 0.6951, 0.888], ["O", 0.2102, 0.5809, 0.8535], ["Mg", 0.6437, 0.9329, 0.8348], ["O", 0.6961, 0.6753, 0.8625], ["O", 0.0414, 0.8087, 0.8656], ["O", 0.8807, 0.4261, 0.8591], ["Mg", 0.6075, 0.6228, 0.7224], ["O", 0.6494, 0.8611, 0.6508], ["O", 0.4387, 0.5383, 0.7548], ["Mg", 0.4911, 0.3152, 0.9382], ["O", 0.8423, 0.1658, 0.647], ["O", 0.6418, 0.4917, 0.6986], ["Al", 0.6774, 0.156, 0.7895], ["Mg", 0.7848, 0.5022, 0.6686], ["O", 0.6872, 0.8121, 0.8082], ["Mg", 0.4916, 0.1821, 0.666], ["Mg", 0.1629, 0.17, 0.9382], ["O", 0.5489, 0.6957, 0.9181], ["Mg", 0.0853, 0.1693, 0.735], ["O", 0.099, 0.9361, 0.7983], ["O", 0.5142, 0.1509, 0.92], ["Mg", 0.5454, 0.4854, 0.8823], ["O", 0.0007, 0.9945, 0.9613], ["Al", 0.0012, 0.8557, 0.9409], ["O", 0.7293, 0.493, 0.9039], ["O", 0.0317, 0.2828, 0.8622], ["O", 0.3749, 0.7022, 0.9605], ["Mg", 0.1942, 0.5798, 0.7885], ["Al", 0.5292, 0.8492, 0.9387], ["Mg", 0.8232, 0.4752, 0.94], ["Al", 0.7215, 0.3385, 0.8829], ["O", 0.3336, 0.9692, 0.7656], ["O", 0.6772, 0.9891, 0.9156], ["O", 0.9863, 0.472, 0.6463], ["Al", 0.1437, 0.151, 0.6629], ["O", 0.2389, 0.2021, 0.7628], ["Al", 0.1765, 0.4546, 0.728], ["O", 0.5504, 0.0183, 0.8129], ["O", 0.0689, 0.3282, 0.7548], ["Al", 0.3783, 0.6127, 0.841], ["O", 0.6584, 0.3298, 0.6483], ["Mg", 0.8352, 0.1531, 0.8893], ["Mg", 0.0317, 0.3543, 0.9354], ["O", 0.8093, 0.6659, 0.6466], ["Al", 0.3667, 0.3633, 0.7464], ["O", 0.327, 0.1628, 0.9598], ["Mg", 0.4938, 0.1423, 0.8379], ["Mg", 0.3252, 0.9972, 0.9397], ["O", 0.7087, 0.0452, 0.6992], ["Mg", 0.9728, 0.5926, 0.7288], ["Mg", 0.2225, 0.3172, 0.8803], ["O", 0.7085, 0.6901, 0.7595], ["O", 0.8396, 0.8063, 0.917], ["O", 0.8211, 0.1713, 0.9613], ["O", 0.5393, 0.815, 0.7613], ["Al", 0.5727, 0.054, 0.7197], ["O", 0.5296, 0.9998, 0.961], ["Mg", 0.4495, 0.8054, 0.6727], ["Al", 0.1913, 0.1185, 0.7978], ["Mg", 0.4097, 0.8672, 0.7876], ["O", 0.0419, 0.1417, 0.6936], ["O", 0.9088, 0.9975, 0.7452], ["Mg", 0.6637, 0.6895, 0.6668], ["Mg", 0.0028, 0.3195, 0.6674], ["O", 0.2451, 0.6207, 0.7451], ["Al", 0.6887, 0.0362, 0.6614], ["O", 0.49, 0.5438, 0.6488], ["O", 0.0219, 0.9858, 0.6482], ["Mg", 0.7, 0.5079, 0.7741], ["O", 0.0387, 0.4164, 0.809], ["Al", 0.1705, 0.9772, 0.8777], ["O", 0.3891, 0.6488, 0.8038], ["Al", 1.0, 0.1186, 0.8479], ["Mg", 0.3287, 0.4954, 0.6737], ["Mg", 0.8567, 0.6921, 0.8839], ["O", 0.5954, 0.3579, 0.8561], ["O", 0.5449, 0.5234, 0.9588], ["O", 0.1144, 0.4818, 0.6949], ["O", 0.1414, 0.1118, 0.8641], ["Mg", 0.3619, 0.5146, 0.936], ["O", 0.8214, 0.1325, 0.7916], ["Mg", 0.9745, 0.7987, 0.6692], ["Al", 0.4207, 0.7377, 0.7313], ["O", 0.3949, 0.8657, 0.9128], ["Al", 0.9986, 0.2623, 0.7898], ["O", 0.068, 0.1697, 0.8107], ["O", 0.1478, 0.8212, 0.9583], ["O", 0.8217, 0.0069, 0.8588], ["O", 0.6803, 0.8392, 0.9617], ["Al", 0.4857, 0.031, 0.8916], ["O", 0.5148, 0.3431, 0.7499], ["O", 0.5212, 0.013, 0.6512], ["O", 0.8435, 0.6323, 0.8157], ["O", 0.6637, 0.3183, 0.9608], ["O", 0.6072, 0.1137, 0.7553], ["Al", 0.5427, 0.6642, 0.7818], ["O", 0.383, 0.4614, 0.8539], ["O", 0.1787, 0.7421, 0.798], ["Mg", 0.7675, 0.4381, 0.8285], ["O", 0.365, 0.1879, 0.8115], ["O", 0.0027, 0.5039, 0.9582], ["O", 0.4343, 0.8827, 0.7114], ["Al", 0.0404, 0.4345, 0.8477], ["Al", 0.6373, 0.3647, 0.7221], ["O", 0.2067, 0.5394, 0.9156], ["O", 0.3108, 0.1662, 0.6526], ["O", 0.1894, 0.3489, 0.9595], ["Al", 0.1067, 0.6198, 0.6668], ["Mg", 0.6739, 0.8227, 0.8859], ["O", 0.5635, 0.1983, 0.705], ["O", 0.9729, 0.6275, 0.6887], ["Mg", 0.8523, 0.9883, 0.7035], ["Mg", 0.849, 0.0231, 0.9408], ["O", 0.4929, 0.7717, 0.8605], ["Mg", 0.7555, 0.9383, 0.7725], ["Mg", 0.1887, 0.6618, 0.9447], ["O", 0.8439, 0.6802, 0.9594], ["O", 0.3472, 0.0183, 0.8693], ["Mg", 0.0457, 0.7687, 0.8242], ["Al", 0.6709, 0.1685, 0.9416], ["O", 0.8016, 0.2959, 0.9141], ["Mg", 0.8865, 0.8103, 0.74], ["O", 0.4731, 0.6692, 0.701]]}, "definitions": "The barrier for holes is the channel's valence edge less the insulator's, and that for electrons is the insulator's conduction edge less the channel's. By our own rule, the glass's valence edge passes over one filled level for every 20 anions, which in oxides usually puts it 0.2 to 0.7 eV under the highest, and with nitrogen can put it further. Its conduction edge passes over up to as many empty levels that are spread over fewer than ten atoms.", "run_times": ["r²SCAN and HSE06 on the channel's crystal (4 atoms): 11 s on 16 vCPUs (Intel Xeon).", "melt, quench and vibrations of the glass with PET-MAD, 6 runs (132 atoms): 1,480 to 3,333 s each on 4 vCPUs (AMD EPYC, Intel Xeon).", "r²SCAN relaxation of the glass in the DFT code, 6 runs (132 atoms): 103 to 296 s each on 16 vCPUs (AMD EPYC).", "levels of the glass in the DFT code, once with HSE06 and twice with dielectric-dependent PBE0, 6 runs (132 atoms): 271 to 443 s each on 16 vCPUs (AMD EPYC).", "melt and quench of the insulator on the channel with PET-MAD, 10 runs (309 atoms): 927 to 2,450 s each on 16 vCPUs (AMD EPYC, Intel Xeon).", "r²SCAN relaxation of the stack in the DFT code, 10 runs (399 atoms): 358 to 1,023 s each on 16 vCPUs (AMD EPYC, Intel Xeon)."]}